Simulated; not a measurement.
{"formula": "Sr6AsP2N", "space_group": "P2_1/c", "property": "band gap", "method": {"name": "HSE06, without phonons or spin–orbit coupling, but for the values that name the coupling", "program": "dft", "known_error": "In our tests on 150 semiconductors to which it gave 1 to 4 eV, HSE06 missed the measured gap by 0.3 eV on average, and was up to about 1 eV too narrow in ionic ones."}, "notes": ["Coordinates of k are in the reciprocal axes of the conventional cell."], "values": {"band_gap_eV": 1.43, "gap_type": "indirect", "valence_top_at": "zone-boundary point k = (0.5, 0.5, −0.5)", "conduction_bottom_at": "Γ", "least_direct_gap_eV": 1.46, "least_direct_gap_at": "Γ", "band_gap_with_spin_orbit_eV": 1.41}, "structure": {"cell": {"a": 7.272, "b": 7.76, "c": 12.716, "beta": 124.73}, "sites": [["Sr", "4e", 0.138, 0.0638, 0.269], ["Sr", "4e", 0.2705, 0.6736, 0.0619], ["Sr", "4e", 0.4021, 0.2073, 0.0714], ["As", "2a", 0, 0, 0], ["P", "4e", 0.2716, 0.0737, 0.7481], ["N", "2d", 0.5, 0, 0.5]], "relaxed_in": "r²SCAN+rVV10", "starting_structure": "a calculated one from the Alexandria database"}, "ground_state": {"method": "r²SCAN+rVV10", "program": "dft", "energy_above_hull_meV_per_atom": 73, "band_gap_eV": 1.15, "magnetic_order": "none"}, "notes_on_the_results": {"notes": ["The gap with spin–orbit coupling is HSE06's, less the 0.02 eV that the coupling takes from the gap in r²SCAN on this structure."]}, "run_times": {"this_property": ["HSE06 single point with band energies (20 atoms, 36 k-points, bands at 6 k-points): 31 s on 32 vCPUs (AMD EPYC).", "r²SCAN single point (20 atoms, 24 k-points): 18 s on 4 vCPUs (AMD EPYC).", "r²SCAN single point (20 atoms, 72 k-points): 9 s on 16 vCPUs (AMD EPYC).", "r²SCAN single point with band energies, 2 runs (20 atoms, 24 k-points): 5 s (bands at 10 k-points) and 13 s (bands at 54 k-points) on 16 vCPUs (AMD EPYC).", "r²SCAN+SOC single point with band energies (20 atoms, 24 k-points, with a search for the band edges over many further k-points): 30 s on 16 vCPUs (AMD EPYC).", "Together these used 33 vCPU-minutes.", "Of these, the runs added for a study of the band edges with spin–orbit coupling (methods run: r²SCAN, r²SCAN+SOC) used 16 vCPU-minutes.", "A calculation may also rest on runs that weren't added for it."]}}